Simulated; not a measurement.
{"formula": "CsNaThCl6", "space_group": "P-31c", "property": "band gap", "method": {"name": "HSE06, without phonons or spin–orbit coupling, but for the values that name the coupling", "program": "dft"}, "notes": ["HSE06's band edges were sought on its k-mesh, at points where the ground state's bands lie at or near their edges, and where its own levels pointed to a narrower gap. So a place that symmetry doesn't fix is usually taken from those bands, and is only rough.", "The change that spin–orbit coupling makes to the gap is from HSE06 made self-consistent with it.", "Coordinates of k are in the reciprocal axes of the conventional cell."], "structure": {"cell": {"a": 7.15, "c": 14.808}, "sites": [["Cs", "2b", 0, 0, 0], ["Na", "2c", "1/3", "2/3", 0.25], ["Th", "2d", "2/3", "1/3", 0.25], ["Cl", "12i", 0.0088, 0.3795, 0.645]], "relaxed_in": "r²SCAN+rVV10", "starting_structure": "a calculated one from the Alexandria database"}, "values": {"band_gap_eV": 6.8, "gap_type": "indirect, but nearly direct", "valence_top_at": "near k = (0.17, 0.17, 0.44)", "conduction_bottom_at": "near k = (0.33, 0.33, 0.19)", "least_direct_gap_eV": 6.82, "least_direct_gap_at": "M", "band_gap_with_spin_orbit_eV": 6.72, "least_direct_gap_with_spin_orbit_eV": 6.74}, "ground_state": {"method": "r²SCAN+rVV10", "program": "dft", "energy_above_hull_meV_per_atom": 58, "band_gap_eV": 5.39, "band_gap_with_spin_orbit_eV": 5.29, "magnetic_order": "none"}, "notes_on_the_results": {"on_the_method": {"known_error": "In our tests on 19 halides to which it gave over 6 eV, HSE06 was 2 eV narrower than the measured gap on average."}}, "run_times": {"this_property": ["HSE06 single point with band energies, 2 runs (18 atoms, 12 k-points): 36 s (bands at 2 k-points) and 53 s (bands at 4 k-points) on 16 vCPUs (Intel Xeon).", "HSE06+SOC single point with band energies (18 atoms, 12 k-points, bands at 2 k-points): 3.3 min on 32 vCPUs (Intel Xeon).", "Together these used 2.2 vCPU-hours."]}}